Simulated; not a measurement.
{"formula": "Tb8CoGa3", "space_group": "P6_3mc", "property": "effective masses", "method": {"name": "r²SCAN without spin–orbit coupling or phonons, as the bare bands' conductivity masses, averaged over each edge's carriers at 300 K", "program": "Our DFT code and BoltzTraP2 26.3.1", "known_error": "Our tests don't cover masses that fail their checks, or that are from a gap under 0.1 eV."}, "notes": ["Carrier masses, by BoltzTraP2 on our DFT code's bands in r²SCAN without spin–orbit coupling, whose gap is 0.08 eV. They are averaged over the carriers in all of a band edge's valleys at 300 K, with one relaxation time. The figures in these notes are only a guide, and aren't given as values.", "The remaining notes are on the crystal's structure and ground state.", "Tb is calculated as trivalent, with its 4f electrons held in the core, so their moment and levels are left out. Its PAW file is pslibrary's, regenerated with an added f projector that was set by agreement with VASP.", "r²SCAN can choose the wrong magnetic order, or give one to a crystal that really has none."], "caution": "Some of these results are doubtful; see the notes after them.", "structure": {"cell": {"a": 10.008, "c": 6.937}, "sites": [["Tb", "2a", 0, 0, 0], ["Tb", "2b", "1/3", "2/3", 0.0994], ["Tb", "6c", 0.1722, 0.8278, 0.7802], ["Tb", "6c", 0.4631, 0.5369, 0.4802], ["Co", "2b", "1/3", "2/3", 0.7132], ["Ga", "6c", 0.1639, 0.8361, 0.2294]], "relaxed_in": "r²SCAN", "starting_structure": "a calculated one from the Materials Project"}, "values": {"electron_mass_mₑ": null, "hole_mass_mₑ": null}, "ground_state": {"method": "r²SCAN", "program": "our DFT code", "energy_above_hull_meV_per_atom": 0, "magnetic_order_without_4f_moments": "antiferromagnetic", "kind_of_order_is_decided_in_this_method": false}, "notes_on_the_results": {"notes": ["Electrons: 1.38 mₑ in the ab plane and 0.78 along c, with a harmonic mean of 1.10. Their density-of-states mass, with all bands and valleys, is 2.65 mₑ. Two bands of one spin meet at the edge.", "Holes: 0.62 mₑ in the ab plane and 0.39 along c, with a harmonic mean of 0.52. Their density-of-states mass, with all bands and valleys, is 0.97 mₑ. Two bands of one spin meet at the edge.", "The magnetic cell is twice as large as the crystal's primitive cell. That folds the bands, so the next band can be the same one, brought from another wavevector.", "With a gap under 0.1 eV the masses are unsure, since a slight error in the levels could close it, or change a light mass greatly.", "The remaining notes are on the crystal's structure and ground state.", "The magnetic order is undecided, since the lowest states are too close to rank with confidence. DFT often gives a metal weak moments, outside its 4f shells, that the real one lacks, so this one's may not be real.", "Calculated moments can open a gap as narrow as this crystal's in one that is really a metal, as r²SCAN's do in TaSe₂, though a real gap may also be wider."]}, "run_times": {"this_property": ["Our DFT code, r²SCAN single point with band energies, 8 runs (48 atoms, 100 k-points, spin-polarised): from 4.1 min (bands at 9 k-points) to 24 min (bands at 244 k-points) on 16 vCPUs (AMD EPYC), summing to 1.7 h.", "BoltzTraP2, band interpolation and Boltzmann transport (48 atoms, 42 bands, 549 irreducible k-points): 12 s on 4 vCPUs (Intel Xeon).", "Together these used 28 vCPU-hours."]}}